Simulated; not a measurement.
{"formula": "Hf2Fe3Co", "space_group": "R-3m", "property": "electric field gradients and quadrupole couplings", "method": {"name": "r²SCAN", "program": "dft", "known_error": "In our tests on 74 crystals, none a known magnet or with a U, 83 quadrupole couplings lay typically 10% from the measured ones, but small ones can be far off, and in four salts with nearly degenerate d orbitals Fe's Mössbauer splittings were mostly 1.6 to 3 times too large."}, "notes": ["The gradients are for atoms at rest. Vzz is the tensor's principal value of largest size. A coupling is the size of eQVzz/h, for the isotope's tabulated quadrupole moment Q (Stone, IAEA, INDC(NDS)-0833, 2021).", "Spin–orbit coupling is left out, which can move the gradients at and beside Hf. In our tests it moved some heavy elements' by next to nothing, and Bi's in Bi₂Se₃ by over half.", "The gradients are those of the magnetic state, whose order, uneven filling of the orbitals or slight distortion can give a site a gradient or an asymmetry that the structure's symmetry forbids. Where it makes a site's atoms differ, the largest is given. An NQR line leaves out the hyperfine field of that order, which would split it.", "The remaining notes are on the crystal's structure and ground state.", "r²SCAN puts the magnetic metals Cr, Fe and Co too low in energy beside many of their compounds, so one that has been made can seem unstable, most of all where that element is among its competing phases.", "r²SCAN can give a metal moments that are too large, or that the real one lacks, and can choose the wrong order."], "caution": "Some of these results are doubtful; see the notes after them.", "values": {"sites": {"Hf": {"Vzz_1e21_V_per_m2": -2.45, "asymmetry": 0.0, "isotope": "177Hf", "quadrupole_coupling_size_MHz": 199, "highest_NQR_line_MHz": 42.7}, "Fe": {"Vzz_1e21_V_per_m2": -3.88, "asymmetry": 0.1}, "Co": {"Vzz_1e21_V_per_m2": -4.3, "asymmetry": 0.0, "Vzz_axis": "along c", "isotope": "59Co", "quadrupole_coupling_size_MHz": 43.7, "highest_NQR_line_MHz": 9.37}}}, "structure": {"cell": {"a": 4.967, "c": 12.081}, "sites": [["Hf", "6c", 0, 0, 0.3747], ["Fe", "9d", 0.5, 0, 0.5], ["Co", "3a", 0, 0, 0]], "relaxed_in": "r²SCAN", "starting_structure": "a calculated one from the Alexandria database"}, "ground_state": {"method": "r²SCAN", "program": "dft", "energy_above_hull_meV_per_atom": 23, "magnetic_order": "ferromagnetic"}, "notes_on_the_results": {"notes": ["By Löwdin's projections, Co's d orbitals hold 7.74 electrons, and dxy + dx²−y² − (dxz + dyz)/2 − dz² is −0.01, with z along the axis of Vzz. These counts move charge from anions to cations, so they compare only between sites with like neighbours, and to about 0.03 electron. A positive imbalance makes Vzz more positive, but uneven p orbitals, which aren't counted, often outweigh it.", "At Hf and Fe, a coarser mesh of k-points may change the gradient by up to a quarter, or by 0.04 × 10²¹ V/m² where it is small."]}, "run_times": {"this_property": ["r²SCAN single point with electric field gradients, 2 runs (6 atoms, spin-polarised): 40 s (13×13×13 k-mesh) and 2.5 min (17×17×17 k-mesh) on 16 vCPUs (AMD EPYC).", "r²SCAN single point (6 atoms, 1,024 k-points, spin-polarised): 74 s on 4 vCPUs (AMD EPYC).", "Together these used 56 vCPU-minutes."]}}